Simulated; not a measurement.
{"formula": "ZrCoNiAl", "space_group": "F-43m", "property": "Bader charges", "method": {"name": "r²SCAN, with Bader's analysis of the density", "program": "our DFT code", "known_error": "In our tests on over 100 crystals, our DFT code's and VASP's mean charges of an element differed by 0.01 e in the median, and by about 0.3 e at most, in perchlorates, where our DFT code's match a calculation with all the electrons."}, "notes": ["A Bader charge is not an oxidation state: in a salt it's usually smaller, and in an alloy it also counts how the atoms share the space.", "Our own script averages the atoms' charges, and gives any maximum of the density on a bond between two like atoms of a non-metal or metalloid to those atoms.", "Electrons between the atoms, as in an electride, count as an atom's unless the density has a maximum there.", "The remaining notes are on the crystal's structure and ground state.", "r²SCAN puts the magnetic metals Cr, Fe and Co too low in energy beside many of their compounds, so one that has been made can seem unstable, most of all where that element is among its competing phases.", "r²SCAN can give a metal moments that are too large, or that the real one lacks, and can choose the wrong order."], "structure": {"cell": {"a": 6.103}, "sites": [["Zr", "4a", 0, 0, 0], ["Co", "4c", 0.25, 0.25, 0.25], ["Ni", "4d", 0.75, 0.75, 0.75], ["Al", "4b", 0.5, 0.5, 0.5]], "relaxed_in": "r²SCAN", "starting_structure": "a calculated one from the Open Quantum Materials Database"}, "values": {"mean_charges_e": {"Zr": 1.47, "Co": -1.22, "Ni": -1.39, "Al": 1.13}, "mean_basin_volumes_Å3": {"Zr": 12.9, "Co": 17.1, "Ni": 17.3, "Al": 9.5}}, "ground_state": {"method": "r²SCAN", "program": "our DFT code", "energy_above_hull_meV_per_atom": 1, "magnetic_order": "ferromagnetic"}, "run_times": {"this_property": ["Our DFT code, r²SCAN single point with Bader charges (4 atoms, 16×16×16 k-mesh, spin-polarised): 56 s on 4 vCPUs (AMD EPYC)."]}}